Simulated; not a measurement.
{"material": "C2/c Cu₆Sn₅(001) on I4/mmm Y₂BiO₂(001)", "family": "joints between two conductors", "design": {"substrate": "Y2BiO2", "film": "Cu6Sn5", "fit": 1}, "method": "One abrupt interface between two stoichiometric slabs in vacuum, at 0 K, with the film strained to the substrate. Indices are on the axes of each space group's standard setting. Each crystal was relaxed beforehand in r²SCAN+rVV10 in VASP. The learned potential PET-MAD ranked its faces and endings, and with D3 chose the arrangement, and but for magnetic metals and some other magnets set the film's thinning and inner displacements and each slab's far face, which DFT holds as they are. r²SCAN+rVV10 in our DFT code (PAW, 480 eV, dipole correction) relaxed up to 6 Å on each side of the interface, and the same atoms of each slab alone, for up to three pairs of endings. The values are those of the pair with the highest work of separation less the cost of its two cuts, which is the potential's less what the bare slabs gain in DFT.", "check_against_measurements": {"summary": "The works were compared with published values for 30 pairs. The 6 pairs of solid elements, whose values rest on estimated surface energies, were 0.27 J/m² off (root mean square), but the 24 of a metal on a carbide, nitride or boride, mostly measured as liquid drops and then raised by 28% (the median by which the solid metals' calculated surface energies exceed their liquids' measured surface tensions), were 1.3 J/m² too high on average, and their differences hardly beat predicting none (1.15 against 1.26 J/m²). The work functions of 41 faces, nearly all of elements, were 0.31 eV off, and 0.11 eV too low on average. Works between other compounds, and the distance, are unchecked. About a fifth of the library was added after this comparison: most of its magnets, ordered alloys and semimetals, every crystal of over 24 atoms, and those with Pr, Nd or a noble gas.", "properties": {"work of separation": {"bar": "missed, with an error in a change of 1.18 J/m², against a bar of 0.45 and 1.44 for predicting no change", "least_change_taken_as_resolved": "1.45 J/m²"}, "contact potential": {"bar": "missed, with an error in a change of 0.41 eV, against a bar of 0.30 and 0.82 for predicting no change", "least_change_taken_as_resolved": "0.45 eV"}}}, "warnings": ["Nothing tests how far the two crystals would react in time, or whether this interface could be grown. Other faces, endings or oxygen contents can give very different values."], "caution": "Some of these results are doubtful; see the notes after them.", "substrate": {"formula": "Y2BiO2", "space_group": "I4/mmm", "lattice_lengths_A": [3.855, 3.855, 13.401], "face": "(001)", "cells_in_the_ending": 1, "outer_planes_before_relaxing": "Y, O₂ at 1.1 Å, Y at 2.2 Å", "on_the_relaxed_bare_face": "each element's outermost atom lies at a depth of 0.0 Å for Y, 1.0 Å for O and 4.3 Å for Bi", "bare_work_function_eV": 4.05}, "film": {"formula": "Cu6Sn5", "space_group": "C2/c", "lattice_lengths_A": [10.944, 7.237, 9.824], "face": "(001)", "cells_in_the_ending": 1, "outer_planes_before_relaxing": "Cu, Sn at 0.3 Å, Cu at 0.9 Å, CuSn at 1.4 Å", "on_the_relaxed_bare_face": "each element's outermost atom lies at a depth of 0.0 Å for Sn and 0.1 Å for Cu", "note": "The lattice lengths are the unstrained crystal's, and the bare levels the strained film's.", "bare_work_function_eV": 4.48}, "fit": "3 cells of Cu₆Sn₅(001) on 8 of Y₂BiO₂(001), with [100] along [110], in 118.9 Å² and 179 atoms; the film is strained by +0.4% and −0.4% in the plane and +0.1% along its normal", "values": {"work_of_separation_J_per_m2": 2.18, "shortest_distance_across_A": 2.81, "contact_potential_eV": 0.43}, "standard_errors": {"work_of_separation_J_per_m2": 0.01, "contact_potential_eV": 0.03, "shortest_distance_across_A": 0.01}, "definitions": {"work_of_separation_J_per_m2": "The energy to part the interface into two relaxed slabs, with the film still strained.", "shortest_distance_across_A": "The shortest distance between an atom of the substrate and one of the film.", "contact_potential_eV": "The film's work function less the substrate's, on the bare faces that join.", "standard_errors": "Rough allowances for tied endings, a field in a slab, charge in r²SCAN's bands or a semimetal's gap on the k-mesh. They aren't statistical, and leave out the method's own error."}, "search": ["the learned potential PET-MAD, with D3's dispersion, relaxed 48 placings of 6 pairs of endings, and has a work of separation of 2.32 J/m² for this one", "Y₂BiO₂ ends, before relaxing and in one cell of its face, in Y, O₂ at 1.1 Å, Y at 2.2 Å", "Cu₆Sn₅ ends, before relaxing and in one cell of its face, in Cu, Sn at 0.3 Å, Cu at 0.9 Å, CuSn at 1.4 Å"], "other_endings": ["in the same DFT with Cu₆Sn₅ ending in CuSn, Sn at 0.6 Å, Cu at 1.3 Å, Sn at 1.7 Å, which ranks 0.02 J/m² behind: contact potential +0.49 eV and work of separation 2.16 J/m², with a bare work function of 4.54 eV for Cu₆Sn₅ and Cu–Y nearest across (its joined cell's furthest atom, of Sn, moved 0.53 Å)", "in the same DFT with Cu₆Sn₅ ending in Cu, CuSn at 0.9 Å, Sn at 1.3 Å, Cu at 2.1 Å, which ranks 0.14 J/m² behind: contact potential +0.44 eV and work of separation 2.07 J/m², with a bare work function of 4.49 eV for Cu₆Sn₅ and Cu–Y nearest across (its joined cell's furthest atom, of Cu, moved 1.32 Å; less sure, for a rearranged joined cell and a rearranged bare slab)", "another pair of endings ties with the first, in this ranking or in the potential's alone, so its values could have come first"], "bonding": "shortest distance across 2.81 Å (Cu–Y, the film's atom first); contacts within 1.17 times their covalent radii and 0.7 Å of both atoms' shortest: Cu–Y 16.0 per nm² at 2.81–3.70 Å, Sn–Y 7.6 per nm² at 2.91–3.58 Å", "structure": {"cell_A": [[-7.71, 7.71, 0.0], [-3.855, -11.566, 0.0], [0.0, 0.0, 40.32]], "symbols": "Bi Y O O Y Bi Y O O Y Bi Y O O Y Bi Y O O Y Bi Y O O Y Bi Y O O Y Bi Y O O Y Bi Y O O Y Bi Y O O Y Bi Y O O Y Bi Y O O Y Bi Y O O Y Bi Y O O Y Bi Y O O Y Bi Y O O Y Bi Y O O Y Sn Cu Sn Cu Sn Cu Cu Sn Cu Sn Cu Sn Cu Sn Cu Sn Cu Cu Sn Cu Sn Cu Sn Cu Sn Cu Sn Cu Cu Sn Cu Sn Cu Sn Cu Sn Cu Sn Cu Cu Sn Cu Sn Cu Sn Cu Sn Cu Sn Cu Cu Sn Cu Sn Cu Sn Cu Sn Cu Sn Cu Cu Sn Cu Sn Cu Sn Cu Sn Cu Sn Cu Cu Sn Cu Sn Cu Sn Cu Sn Cu Sn Cu Cu Sn Cu Sn Cu Sn Cu Sn Cu Sn Cu Cu Sn Cu Sn Cu", "substrate_atoms": 80, "positions_from_the_learned_potential_A": [[-3.86, -0.0, 6.81], [-5.79, -1.93, 9.28], [-5.79, 0.0, 10.4], [-3.86, -1.93, 10.4], [-3.87, 0.0, 11.48], [-5.78, -1.93, 13.69], [-3.89, 0.02, 15.88], [-3.91, -1.9, 17.04], [-5.79, 0.0, 17.1], [-5.79, -1.91, 18.22], [-3.86, 3.85, 6.81], [-5.79, 1.93, 9.28], [-5.79, 3.86, 10.4], [-3.86, 1.93, 10.4], [-3.87, 3.86, 11.48], [-5.78, 1.93, 13.69], [-7.67, -7.67, 15.87], [-3.84, 1.95, 16.97], [-5.77, 3.89, 16.97], [-5.76, 1.98, 18.01], [-7.72, -3.86, 6.81], [-5.79, 5.78, 9.28], [-9.65, -3.85, 10.4], [-7.72, -5.78, 10.4], [-7.72, -3.85, 11.48], [-5.78, 5.78, 13.69], [-7.64, -3.86, 15.9], [-7.66, -5.76, 17.06], [-9.63, -3.9, 16.92], [-9.59, -5.78, 18.08], [-7.72, 3.85, 6.81], [-1.94, -5.78, 9.28], [-1.94, -3.85, 10.4], [-7.72, 1.93, 10.4], [-7.72, 3.86, 11.48], [-1.93, -5.78, 13.69], [-7.71, 3.88, 15.85], [-7.7, 1.95, 17.0], [-1.94, -3.84, 16.96], [-1.95, -5.8, 17.98], [-0.01, -0.0, 6.81], [-1.94, -1.93, 9.28], [-1.94, 0.0, 10.4], [-7.72, 5.78, 10.4], [-0.01, 0.0, 11.48], [-1.93, -1.93, 13.69], [-0.02, -0.02, 15.81], [-7.69, 5.79, 17.04], [-1.94, 0.04, 16.99], [-1.94, -1.88, 17.95], [-3.86, -7.71, 6.81], [-1.94, 1.93, 9.28], [-5.79, -7.71, 10.4], [-3.86, -9.64, 10.4], [-3.87, -7.71, 11.48], [-1.93, 1.93, 13.69], [-3.89, -7.68, 15.8], [-3.91, -9.64, 16.89], [-5.75, -7.69, 17.02], [-5.77, -9.6, 18.09], [-3.86, -3.86, 6.81], [-5.79, -5.78, 9.28], [-5.79, -3.85, 10.4], [-3.86, -5.78, 10.4], [-3.87, -3.85, 11.48], [-5.78, -5.78, 13.69], [-3.9, -3.83, 15.89], [-3.87, -5.77, 16.96], [-5.77, -3.85, 17.15], [-5.72, -5.81, 18.17], [-7.72, -0.0, 6.81], [-9.65, -1.93, 9.28], [-9.65, 0.0, 10.4], [-7.72, -1.93, 10.4], [-7.72, 0.0, 11.48], [-9.64, -1.93, 13.69], [-7.67, -0.0, 15.87], [-7.67, -1.93, 17.03], [-9.64, 0.02, 16.89], [-9.7, -1.94, 17.86], [-9.02, -1.8, 33.51], [-3.39, -5.53, 33.05], [-5.6, -1.7, 33.13], [-9.46, 0.49, 32.24], [-5.71, -4.8, 32.12], [-7.65, -0.98, 31.31], [-3.97, -6.65, 30.86], [-8.47, -3.53, 30.9], [-6.0, -2.66, 30.46], [-3.47, -2.01, 29.88], [-4.48, -4.48, 29.57], [-6.75, -0.5, 28.77], [-2.87, -6.09, 28.51], [-6.71, -3.93, 28.23], [-8.98, -0.01, 27.46], [-3.55, -3.79, 27.13], [-7.41, -1.79, 26.54], [-8.19, -4.23, 26.08], [-4.91, -0.94, 26.09], [-5.75, -3.45, 25.64], [-6.47, -6.03, 25.04], [-3.99, -5.01, 24.71], [-7.86, -2.79, 23.94], [-2.35, -6.59, 23.67], [-4.48, -2.77, 23.37], [-8.37, -0.48, 22.87], [-4.73, -6.19, 22.38], [-6.58, -2.1, 21.72], [-4.3, -1.3, 21.07], [-7.34, -4.69, 21.15], [-5.0, -3.77, 20.84], [-8.82, -1.42, 20.6], [-3.41, -5.51, 20.35], [-2.6, -3.09, 33.51], [-4.68, 0.89, 33.05], [-6.89, 4.73, 33.13], [-3.04, -0.79, 32.24], [-6.99, 1.63, 32.12], [-1.23, -2.27, 31.31], [-5.25, -0.23, 30.86], [-2.05, -4.82, 30.9], [-7.28, 3.77, 30.46], [-4.75, 4.42, 29.88], [-5.76, 1.94, 29.57], [-8.04, 5.92, 28.77], [-4.15, 0.33, 28.51], [-7.99, 2.5, 28.23], [-2.56, -1.29, 27.46], [-4.84, 2.64, 27.13], [-8.7, 4.63, 26.54], [-9.48, 2.19, 26.08], [-6.2, 5.48, 26.09], [-7.04, 2.97, 25.64], [-7.7, 0.44, 25.15], [-5.22, 1.42, 24.73], [-1.47, -4.07, 23.96], [-3.64, -0.19, 23.63], [-5.76, 3.67, 23.41], [-1.99, -1.81, 22.76], [-5.95, 0.45, 22.33], [-7.86, 4.34, 21.81], [-5.58, 5.23, 21.21], [-8.69, 1.74, 21.27], [-6.23, 2.73, 20.9], [-2.47, -3.17, 20.59], [-4.44, 1.08, 20.37], [-3.88, 3.34, 33.51], [-9.82, -4.25, 33.05], [-4.32, -8.12, 33.13], [-8.18, -5.93, 32.24], [-0.57, 0.35, 32.12], [-6.37, -7.41, 31.31], [-6.54, 6.2, 30.86], [-3.33, 1.61, 30.9], [-4.71, -9.08, 30.46], [-9.89, -0.72, 29.88], [-10.9, -3.2, 29.57], [-5.47, -6.93, 28.77], [-9.29, -4.81, 28.51], [-1.57, 1.21, 28.23], [-7.7, -6.43, 27.46], [-9.98, -2.5, 27.13], [-6.13, -8.22, 26.54], [-3.05, 0.91, 26.08], [-3.63, -7.37, 26.09], [-4.47, -9.88, 25.64], [-1.28, -0.85, 25.08], [-10.38, -3.66, 24.69], [-2.72, 2.33, 23.89], [-8.77, -5.3, 23.65], [-3.23, -9.13, 23.18], [-7.21, -6.99, 22.65], [-7.27, 6.91, 22.33], [-5.48, -8.64, 21.54], [-3.48, -7.84, 20.22], [-2.15, 0.28, 21.07], [-3.73, -10.19, 20.64], [-3.79, 3.64, 20.18], [-9.61, -3.95, 20.35]], "relaxed_positions_A": [[-3.86, -0.0, 6.81], [-5.79, -1.93, 9.28], [-5.79, 0.0, 10.4], [-3.86, -1.93, 10.4], [-3.87, 0.0, 11.48], [-5.78, -1.93, 13.69], [-3.89, 0.0, 15.9], [-3.91, -1.92, 17.07], [-5.79, -0.02, 17.14], [-5.8, -1.94, 18.22], [-3.86, 3.85, 6.81], [-5.79, 1.93, 9.28], [-5.79, 3.86, 10.4], [-3.86, 1.93, 10.4], [-3.87, 3.86, 11.48], [-5.78, 1.93, 13.69], [-7.68, -7.69, 15.9], [-3.84, 1.93, 16.99], [-5.77, 3.87, 17.02], [-5.75, 1.96, 18.07], [-7.72, -3.86, 6.81], [-5.79, 5.78, 9.28], [-9.65, -3.85, 10.4], [-7.72, -5.78, 10.4], [-7.72, -3.85, 11.48], [-5.78, 5.78, 13.69], [-7.64, -3.88, 15.92], [-7.66, -5.79, 17.07], [-9.62, -3.91, 16.94], [-9.57, -5.79, 18.1], [-7.72, 3.85, 6.81], [-1.94, -5.78, 9.28], [-1.94, -3.85, 10.4], [-7.72, 1.93, 10.4], [-7.72, 3.86, 11.48], [-1.93, -5.78, 13.69], [-7.7, 3.86, 15.89], [-7.69, 1.93, 17.05], [-1.93, -3.85, 16.99], [-1.95, -5.82, 18.02], [-0.01, -0.0, 6.81], [-1.94, -1.93, 9.28], [-1.94, 0.0, 10.4], [-7.72, 5.78, 10.4], [-0.01, 0.0, 11.48], [-1.93, -1.93, 13.69], [-0.01, -0.04, 15.83], [-7.68, 5.78, 17.07], [-1.94, 0.03, 16.98], [-1.93, -1.89, 17.97], [-3.86, -7.71, 6.81], [-1.94, 1.93, 9.28], [-5.79, -7.71, 10.4], [-3.86, -9.64, 10.4], [-3.87, -7.71, 11.48], [-1.93, 1.93, 13.69], [-3.88, -7.7, 15.82], [-3.9, -9.66, 16.9], [-5.75, -7.71, 17.01], [-5.76, -9.62, 18.09], [-3.86, -3.86, 6.81], [-5.79, -5.78, 9.28], [-5.79, -3.85, 10.4], [-3.86, -5.78, 10.4], [-3.87, -3.85, 11.48], [-5.78, -5.78, 13.69], [-3.89, -3.84, 15.92], [-3.86, -5.78, 16.97], [-5.76, -3.86, 17.17], [-5.72, -5.84, 18.17], [-7.72, -0.0, 6.81], [-9.65, -1.93, 9.28], [-9.65, 0.0, 10.4], [-7.72, -1.93, 10.4], [-7.72, 0.0, 11.48], [-9.64, -1.93, 13.69], [-7.66, -0.01, 15.9], [-7.67, -1.95, 17.03], [-9.64, 0.0, 16.91], [-9.7, -1.96, 17.89], [-9.04, -1.79, 33.59], [-3.41, -5.52, 33.13], [-5.62, -1.68, 33.21], [-9.48, 0.51, 32.32], [-5.73, -4.78, 32.2], [-7.67, -0.97, 31.39], [-3.98, -6.64, 30.94], [-8.49, -3.52, 30.98], [-6.02, -2.64, 30.54], [-3.49, -2.0, 29.96], [-4.5, -4.47, 29.65], [-6.77, -0.49, 28.85], [-2.89, -6.08, 28.59], [-6.73, -3.92, 28.31], [-9.0, 0.0, 27.54], [-3.57, -3.78, 27.21], [-7.43, -1.78, 26.62], [-8.21, -4.22, 26.16], [-4.93, -0.93, 26.17], [-5.77, -3.44, 25.72], [-6.5, -6.02, 25.12], [-3.99, -5.0, 24.8], [-7.9, -2.77, 24.04], [-2.35, -6.58, 23.78], [-4.46, -2.76, 23.45], [-8.39, -0.46, 22.9], [-4.69, -6.17, 22.44], [-6.6, -2.11, 21.83], [-4.3, -1.29, 21.15], [-7.34, -4.66, 21.04], [-4.98, -3.75, 20.93], [-8.8, -1.4, 20.6], [-3.43, -5.51, 20.38], [-2.61, -3.07, 33.59], [-4.7, 0.9, 33.13], [-6.91, 4.74, 33.21], [-3.05, -0.78, 32.32], [-7.01, 1.64, 32.2], [-1.25, -2.26, 31.39], [-5.27, -0.22, 30.94], [-2.07, -4.8, 30.98], [-7.3, 3.78, 30.54], [-4.77, 4.43, 29.96], [-5.78, 1.95, 29.65], [-8.06, 5.94, 28.85], [-4.17, 0.35, 28.59], [-8.01, 2.51, 28.31], [-2.58, -1.28, 27.54], [-4.86, 2.65, 27.21], [-8.72, 4.64, 26.62], [-9.5, 2.2, 26.16], [-6.22, 5.49, 26.17], [-7.06, 2.98, 25.72], [-7.73, 0.43, 25.21], [-5.25, 1.43, 24.8], [-1.5, -4.05, 24.04], [-3.65, -0.18, 23.71], [-5.76, 3.7, 23.51], [-2.0, -1.77, 22.78], [-5.95, 0.44, 22.4], [-7.87, 4.35, 21.87], [-5.56, 5.22, 21.29], [-8.7, 1.77, 21.31], [-6.21, 2.75, 20.98], [-2.46, -3.19, 20.61], [-4.43, 1.11, 20.48], [-3.9, 3.35, 33.59], [-9.84, -4.24, 33.13], [-4.34, -8.11, 33.21], [-8.19, -5.92, 32.32], [-0.59, 0.36, 32.2], [-6.39, -7.4, 31.39], [-6.55, 6.21, 30.94], [-3.35, 1.62, 30.98], [-4.73, -9.07, 30.54], [-9.91, -0.71, 29.96], [-10.92, -3.19, 29.65], [-5.49, -6.91, 28.85], [-9.31, -4.79, 28.59], [-1.59, 1.22, 28.31], [-7.72, -6.42, 27.54], [-10.0, -2.49, 27.21], [-6.15, -8.21, 26.62], [-3.07, 0.92, 26.16], [-3.65, -7.36, 26.17], [-4.49, -9.87, 25.72], [-1.32, -0.85, 25.15], [-10.4, -3.64, 24.77], [-2.77, 2.36, 24.0], [-8.78, -5.29, 23.73], [-3.23, -9.1, 23.25], [-7.21, -6.94, 22.68], [-7.27, 6.92, 22.39], [-5.5, -8.65, 21.66], [-3.57, -7.84, 20.25], [-2.12, 0.27, 21.01], [-3.7, -10.16, 20.76], [-3.77, 3.64, 20.2], [-9.64, -3.96, 20.4]], "largest_force_eV_per_A": 0.026}, "notes_on_the_results": {"warnings": ["The joined cell has rearranged, moving an atom of Cu in Cu₆Sn₅ by 1.2 Å, and another search could end elsewhere."]}, "run_times": ["structure search with the learned potential PET-MAD and D3 (179 atoms): 314 s on 16 vCPUs (AMD EPYC).", "r²SCAN+rVV10 relaxation of a slab in our DFT code, 7 runs (80 to 179 atoms): 213 to 1,025 s each on 16 vCPUs (Intel Xeon).", "r²SCAN+rVV10 single point of a slab in our DFT code, 3 runs (179 atoms): 315 to 829 s each on 60 vCPUs (AMD EPYC, Intel Xeon).", "r²SCAN+rVV10 single point of a slab in our DFT code, 4 runs (80 to 99 atoms): 245 to 664 s each on 16 vCPUs (AMD EPYC, Intel Xeon)."]}